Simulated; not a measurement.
{"formula": "CoO", "space_group": "P6_3mc", "property": "electric field gradients and quadrupole couplings", "method": {"name": "r²SCAN+U (U = 2.3 eV on Co)", "program": "dft", "known_error": "In our tests on 74 crystals, none a known magnet or with a U, 83 quadrupole couplings lay typically 10% from the measured ones, but small ones can be far off, and in four salts with nearly degenerate d orbitals Fe's Mössbauer splittings were mostly 1.6 to 3 times too large."}, "notes": ["The gradients are for atoms at rest. Vzz is the tensor's principal value of largest size. A coupling is the size of eQVzz/h, for the isotope's tabulated quadrupole moment Q (Stone, IAEA, INDC(NDS)-0833, 2021).", "The gradients are those of the magnetic state, whose order, uneven filling of the orbitals or slight distortion can give a site a gradient or an asymmetry that the structure's symmetry forbids. Where it makes a site's atoms differ, the largest is given. An NQR line leaves out the hyperfine field of that order, which would split it.", "The remaining notes are on the crystal's structure and ground state.", "A non-collinear magnetic order, of which none was calculated, may be lower.", "In our tests on oxides, the gap in r²SCAN with a U missed measured ones by 0.5 eV on average, and was about as often too wide as too narrow.", "r²SCAN+U can choose the wrong magnetic order, or give one to a crystal that really has none."], "caution": "Some of these results are doubtful; see the notes after them.", "values": {"sites": {"Co": {"Vzz_1e21_V_per_m2": -0.63, "asymmetry": 0.13, "Vzz_axis": "towards a neighbouring O", "isotope": "59Co", "quadrupole_coupling_size_MHz": 6.36, "highest_NQR_line_MHz": 1.36}, "O": {"Vzz_1e21_V_per_m2": -0.16, "asymmetry": 0.94, "isotope": "17O", "quadrupole_coupling_size_MHz": 0.099, "highest_NQR_line_MHz": 0.026}}}, "structure": {"cell": {"a": 3.246, "c": 5.233}, "sites": [["Co", "2b", "1/3", "2/3", 0], ["O", "2b", "1/3", "2/3", 0.3799]], "relaxed_in": "r²SCAN+U (U = 2.3 eV on Co)", "starting_structure": "a calculated one from the Materials Project"}, "ground_state": {"method": "r²SCAN+U", "program": "dft", "energy_above_hull_meV_per_atom": 0, "magnetic_order": "antiferromagnetic"}, "notes_on_the_results": {"notes": ["Among the atoms of Co, Vzz lies along 4 different directions.", "By Löwdin's projections, Co's d orbitals hold 7.28 electrons, and dxy + dx²−y² − (dxz + dyz)/2 − dz² is −0.04, with z along the axis of Vzz. These counts move charge from anions to cations, so they compare only between sites with like neighbours, and to about 0.03 electron. A positive imbalance makes Vzz more positive, but uneven p orbitals, which aren't counted, often outweigh it.", "Where the asymmetry is near 1, Vzz's sign and axis say little.", "The remaining notes are on the crystal's structure and ground state.", "The lowest calculated mixture of competing phases rests on the fitted energy of Co, with which that metal's compounds are usually off by 0.1 eV for each of its atoms, and seldom by over 0.3. Alloys and other metal-rich compounds of Co are left out in r²SCAN+U, and one of them might lower the mixture.", "The electrons with a U may settle in several states, and this is the lowest that a search found in this cell."]}, "run_times": {"this_property": ["r²SCAN+U single point with electric field gradients (16 atoms, 288 k-points, spin-polarised): 24 s on 16 vCPUs (AMD EPYC).", "r²SCAN+U single point (16 atoms, 288 k-points, spin-polarised): 36 s on 16 vCPUs (AMD EPYC).", "Together these used 16 vCPU-minutes."]}}